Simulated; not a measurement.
{"subject": "InGaZnO₄ with Tl on 11.1% of the In sites (1.4×10²¹ cm⁻³)", "series": ["Dopants on 11.1% of the In sites of InGaZnO₄ (1.4×10²¹ cm⁻³)", "Tl on In in InGaZnO₄"], "host": {"name": "InGaZnO₄", "space_group": "R3m", "conventional_vectors_ang": {"a": [-1.655, 2.867, 0.0], "b": [3.311, 0.0, 0.0], "c": [0.0, 0.0, -25.765]}, "about": "Its lattice was relaxed beforehand in our DFT code, with r²SCAN. It's a crystal with its Ga and Zn in separate layers. Real IGZO has those mixed, and in transistors is mostly amorphous.", "conduction_edge_at": "Γ", "valence_edge_at": "0.33 of the way from Γ to Z"}, "cell": {"about": "One neutral dopant in a periodic cell with the undoped lattice, so the dopants form an ordered array, all of them substitutional, with no pairs, clusters or compensating defects. It doesn't show whether so much can be dissolved, or how much of it would be active in a real sample. In particular, one neutral dopant can't form a negative DX centre by taking another's electron.", "formula": "Zn9In8Ga9O36Tl", "nearest_dopants_apart_ang": 9.9, "vectors_ang": [[-4.966, 8.601, 0.0], [9.932, 0.0, 0.0], [4.966, -0.956, -8.588]]}, "structure": {"method": "r²SCAN in VASP 6.6.1 (our patched build), on a k-mesh of 3×3×3, through Γ, with our own optimiser. PBEsol first relaxed 6 starts with no symmetry in a cell of 63 atoms: the dopant on its site, with its neighbours moved out or in, with a bond broken in either of two ways, and shaken. r²SCAN then relaxed the lowest few there, each with the symmetry that it nearly had, and the best once more with no symmetry and a bond stretched. A form with less symmetry is taken only if it's lower by about 0.03 eV. In r²SCAN, a dopant whose valence differs from the replaced atom's began with a moment, and unless one is given lost it, or was lower without it. A hybrid's own relaxation, which wasn't run, might trap a carrier that this leaves free.", "site": "In site, beside 6 O", "point_group": "m", "dopant's_move_ang": 0.02, "bonds_ang": ["O 2.258", "O 2.261", "O 2.261", "O 2.269", "O 2.274", "O 2.274"], "the_replaced_atom's_bonds_ang": ["O 2.185", "O 2.185", "O 2.185", "O 2.191", "O 2.191", "O 2.191"], "atoms_near_the_dopant_ang": ["Tl 0.000 0.000 0.000", "O 0.000 -1.993 1.060", "O 1.728 0.995 1.065", "O -1.728 0.995 1.065", "O 0.000 1.983 -1.103", "O 1.721 -0.993 -1.106", "O -1.721 -0.993 -1.106", "O 0.000 0.001 -3.020", "In 3.324 -0.002 -0.022", "In -3.324 -0.002 -0.022", "In -1.663 2.878 -0.020", "In 1.662 2.878 -0.020", "In 1.663 -2.881 -0.022", "In -1.663 -2.881 -0.022", "O 0.000 -0.004 3.554", "Zn 0.000 -1.922 3.025", "Zn 1.664 0.960 3.031", "Zn -1.664 0.960 3.031", "Ga 1.657 -0.961 -3.052", "Ga -1.657 -0.961 -3.052", "Ga 0.000 1.915 -3.052", "O 0.000 3.827 1.039", "O 3.315 -1.914 1.041", "O -3.315 -1.914 1.041", "O 3.310 1.909 -1.102", "O -3.310 1.909 -1.102", "O 0.000 -3.824 -1.101"], "notes": ["This cell's shape keeps only a mirror of the crystal's symmetry."]}, "lattice_strain": {"method": "r²SCAN in VASP 6.6.1 (our patched build): the doped cell's stress, less the undoped cell's and corrected for the plane waves' cutoff and the forces left on its atoms, over the host's stiffness. This is the strain that would free the cell, to first order, averaged over the dopant's orientations. It includes the free carriers' own effect. The bands below are at the undoped lattice, and the gap's further change is the undoped host's under this strain, in r²SCAN.", "known_error": "Against measured lattices, for 17 dopants in Si, Ge, diamond, GaAs, GaSb and two oxides, the median error in the strain over the dopants' density was 0.25 Å³, or 9%, with every sign right, which passed our check. In those oxides, Nb's in SrTiO₃ was 1% too large, and Sn's in In₂O₃ 37% too small. It has no layered host.", "mean_linear_strain_percent": 0.175, "by_axis_percent": {"across c": 0.229, "along c": 0.066}, "linear_strain_over_the_dopants'_density_ang3": 1.28, "gap's_further_change_eV": -0.017}, "bands": {"method": "Each method is a self-consistent run in VASP 6.6.1 (our patched build) on the structure above, with a Gaussian smearing of 0.08 eV and no spin–orbit coupling. Our own script unfolds its orbitals by projecting them on the host's Bloch states. A doped cell's band edge is where most of the weight of the host's edge state has gone, so the dopant's own states may lie in the gap beyond it. Where the dopant splits degenerate states, an edge or valley is the mean of those that fold onto one k-point of the cell. Changes are from the same cell with no dopant, and an edge's own shift is against the mean potential at the cores of the host's atoms beyond the dopant's neighbours. A share on an atom is that of the weight within all the atoms' spheres. Carriers count as free where over half of their orbital (or 35%, if that gives a whole number of them) lies on the host's few states nearest the edge, or nearly all on its nearest dozen, and the edge itself holds some. Two filled orbitals that share one such state evenly count as one. The plane waves reach 430 eV, with the PAW files Ga_d_GW, In_d_GW, O_GW, Tl_d_GW and Zn_GW. The array folds host states near the conduction edge onto each other, and the dopant's self-consistent potential mixes them. The scattering potential is the root-mean-square matrix element between those that first become nearly level, about 1.51 eV from the edge and 0.73 Å⁻¹ apart, times the cell's volume. Where a second band is nearly level at the same wavevector, the mean includes the element with it too, which may be zero by symmetry. In the Born approximation the rate of scattering between them goes as its square. It isn't a mobility, and says nothing of scattering between other states. It's left out where the dopant mixes them strongly with further levels.", "known_error": "For 11 isovalent dopants in tetrahedral hosts and In₂O₃, HSE06's change of gap, with the lattice free, always had the measured sign, and a median error of 0.02 eV, or 18% (15 to 34% in the meta-GGAs). It missed our check on the differences between one host's dopants. In our tests on F in ZnO and Al in Si, a cutoff of 620 eV with finer grids moved the meta-GGAs' change of gap, Fermi level and mass by at most 1%. For Al in 54 atoms of Si, a finer k-mesh moved HSE06's by 3%, 1% and under 1%. The array's shape matters. For 147 dopants in two shapes of cell, scaled to one concentration, r²SCAN's change of gap differed by a median of 0.012 eV (28% of it), and for one in ten by over 0.04 eV, or more than its own size. ", "HSE06, a screened hybrid": {"k_mesh": "2×2×2, shifted off Γ", "spin": "It was run without spin.", "outcome": "It gives no free carriers.", "undoped_gap_eV": 2.995, "gap_change_eV": -0.14, "conduction_edge": {"shift_eV": -0.128, "weight_kept_percent": 98, "on_the_dopant_percent": 8.2}, "valence_edge": {"shift_eV": 0.011, "weight_kept_percent": 98, "on_the_dopant_percent": 0.4}, "gap_between_the_cell's_filled_and_empty_bands_at_the_k_points_run_eV": 2.854, "conduction_band_at_the_level_that_one_electron_for_each_dopant_would_reach": {"slope_over_the_undoped_band's": 0.94, "with_only_the_seven_nearest_put_down_to_the_array": 0.93, "with_the_array's_own_slowing": 0.85, "weight_kept_percent": 85, "on_the_dopant_percent": 16.0, "mostly_in_its_shell": "s", "on_the_replaced_atom_when_undoped_percent": 2.9}, "scattering_potential_for_electrons_eV_ang3": 130.0}, "r²SCAN, a meta-GGA": {"k_mesh": "5×5×5, through Γ", "spin": "It was run without spin.", "outcome": "It gives no free carriers.", "undoped_gap_eV": 1.749, "gap_change_eV": -0.128, "conduction_edge": {"shift_eV": -0.119, "weight_kept_percent": 98, "on_the_dopant_percent": 7.4}, "valence_edge": {"shift_eV": 0.009, "weight_kept_percent": 99, "on_the_dopant_percent": 0.2}, "gap_between_the_cell's_filled_and_empty_bands_at_the_k_points_run_eV": 1.62, "conduction_band_at_the_level_that_one_electron_for_each_dopant_would_reach": {"slope_over_the_undoped_band's": 0.93, "with_only_the_seven_nearest_put_down_to_the_array": 0.92, "with_the_array's_own_slowing": 0.84, "weight_kept_percent": 85, "on_the_dopant_percent": 15.0, "mostly_in_its_shell": "s", "on_the_replaced_atom_when_undoped_percent": 3.0}, "scattering_potential_for_electrons_eV_ang3": 120.0}, "TASK, a meta-GGA made for band gaps": {"k_mesh": "5×5×5, through Γ", "spin": "It was run without spin.", "outcome": "It gives no free carriers.", "undoped_gap_eV": 2.672, "gap_change_eV": -0.227, "conduction_edge": {"shift_eV": -0.215, "weight_kept_percent": 93, "on_the_dopant_percent": 13.0}, "valence_edge": {"shift_eV": 0.011, "weight_kept_percent": 100, "on_the_dopant_percent": 0.1}, "gap_between_the_cell's_filled_and_empty_bands_at_the_k_points_run_eV": 2.443, "conduction_band_at_the_level_that_one_electron_for_each_dopant_would_reach": {"slope_over_the_undoped_band's": 0.82, "with_only_the_seven_nearest_put_down_to_the_array": 0.78, "with_the_array's_own_slowing": 0.57, "weight_kept_percent": 59, "on_the_dopant_percent": 30.0, "mostly_in_its_shell": "s", "on_the_replaced_atom_when_undoped_percent": 2.8}}, "LAK, a meta-GGA made for gaps and bonding": {"k_mesh": "5×5×5, through Γ", "spin": "It was run without spin.", "outcome": "It gives no free carriers.", "undoped_gap_eV": 1.981, "gap_change_eV": -0.143, "conduction_edge": {"shift_eV": -0.133, "weight_kept_percent": 97, "on_the_dopant_percent": 8.5}, "valence_edge": {"shift_eV": 0.009, "weight_kept_percent": 100, "on_the_dopant_percent": 0.1}, "gap_between_the_cell's_filled_and_empty_bands_at_the_k_points_run_eV": 1.837, "conduction_band_at_the_level_that_one_electron_for_each_dopant_would_reach": {"slope_over_the_undoped_band's": 0.93, "with_only_the_seven_nearest_put_down_to_the_array": 0.91, "with_the_array's_own_slowing": 0.81, "weight_kept_percent": 82, "on_the_dopant_percent": 18.0, "mostly_in_its_shell": "s", "on_the_replaced_atom_when_undoped_percent": 2.9}, "scattering_potential_for_electrons_eV_ang3": 140.0}, "agreement": "The methods agree on the number of free carriers. At the undoped lattice the gap narrows in HSE06, r²SCAN, TASK and LAK."}, "run_times": ["PBEsol relaxation of a doped cell in VASP, 6 runs (63 atoms): 272 to 1,534 s each on 8 vCPUs (AMD EPYC, Intel Xeon).", "r²SCAN relaxation of a doped cell in VASP, 2 runs (63 atoms): 1,644 to 2,185 s each on 32 vCPUs (AMD EPYC).", "r²SCAN stress of the doped cell in VASP (63 atoms): 5,945 s on 32 vCPUs (AMD EPYC).", "r²SCAN stress of the undoped cell in VASP (63 atoms): 3,792 s on 32 vCPUs (AMD EPYC).", "r²SCAN bands of the doped cell in VASP (63 atoms): 3,052 s on 32 vCPUs (AMD EPYC).", "r²SCAN bands of the undoped cell in VASP (63 atoms): 2,263 s on 32 vCPUs (AMD EPYC).", "TASK bands of the doped cell in VASP (63 atoms): 3,349 s on 32 vCPUs (Intel Xeon).", "TASK bands of the undoped cell in VASP (63 atoms): 4,301 s on 32 vCPUs (AMD EPYC).", "LAK bands of the doped cell in VASP (63 atoms): 2,206 s on 32 vCPUs (Intel Xeon).", "LAK bands of the undoped cell in VASP (63 atoms): 1,437 s on 32 vCPUs (Intel Xeon).", "HSE06 bands of the doped cell in VASP (63 atoms): 4,969 s on 32 vCPUs (AMD EPYC).", "HSE06 bands of the undoped cell in VASP (63 atoms): 5,249 s on 32 vCPUs (AMD EPYC)."]}